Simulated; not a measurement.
{"formula": "Ba3Ge2As4", "space_group": "C2/c", "property": "electric field gradients and quadrupole couplings", "method": {"name": "r²SCAN+rVV10", "program": "dft", "known_error": "In our tests on 74 crystals, 83 quadrupole couplings of various elements lay typically 10% from the measured ones, and within 25% four times in five, though small ones can be far off."}, "notes": ["The gradients are for atoms at rest. Vzz is the tensor's principal value of largest size. A coupling is the size of eQVzz/h, for the isotope's tabulated quadrupole moment Q (Stone, IAEA, INDC(NDS)-0833, 2021). A site's number counts its element's sites in the structure's order."], "caution": "Some of these results are doubtful; see the notes after them.", "values": {"sites": {"Ba1": {"Vzz_1e21_V_per_m2": -6.29, "asymmetry": 0.69, "isotope": "137Ba", "quadrupole_coupling_size_MHz": 35.9, "highest_NQR_line_MHz": 19.3}, "Ba2": {"Vzz_1e21_V_per_m2": -7.86, "asymmetry": 0.01, "isotope": "137Ba", "quadrupole_coupling_size_MHz": 44.9, "highest_NQR_line_MHz": 22.4}, "Ba3": {"Vzz_1e21_V_per_m2": 11.1, "asymmetry": 0.5, "isotope": "137Ba", "quadrupole_coupling_size_MHz": 63.3, "highest_NQR_line_MHz": 32.9}, "Ge": {"Vzz_1e21_V_per_m2": -4.64, "asymmetry": 0.82, "isotope": "73Ge", "quadrupole_coupling_size_MHz": 22.0, "highest_NQR_line_MHz": 3.46}, "As1": {"Vzz_1e21_V_per_m2": 21.6, "asymmetry": 0.03, "Vzz_axis": "towards a neighbouring Ge", "isotope": "75As", "quadrupole_coupling_size_MHz": 163, "highest_NQR_line_MHz": 81.4}, "As2": {"Vzz_1e21_V_per_m2": -21.8, "asymmetry": 0.42, "Vzz_axis": "at 90° to its shortest bond (to Ge)", "isotope": "75As", "quadrupole_coupling_size_MHz": 164, "highest_NQR_line_MHz": 84.4}}}, "structure": {"cell": {"a": 9.673, "b": 17.657, "c": 7.741, "beta": 122.19}, "sites": [["Ba", "4e", 0, 0.0585, 0.25], ["Ba", "4e", 0, 0.566, 0.25], ["Ba", "4e", 0, 0.8115, 0.25], ["Ge", "8f", 0.1519, 0.3212, 0.3439], ["As", "8f", 0.2449, 0.4324, 0.2529], ["As", "8f", 0.2451, 0.1974, 0.2858]], "relaxed_in": "r²SCAN+rVV10", "starting_structure": "a calculated one from the Open Quantum Materials Database"}, "ground_state": {"method": "r²SCAN+rVV10", "program": "dft", "energy_above_hull_meV_per_atom": 0, "magnetic_order": "none"}, "notes_on_the_results": {"notes": ["By Löwdin's projections, As1's p orbital along the axis of Vzz holds 1.05 electrons, and the two across it 1.43 each on average; As2's p orbital along the axis of Vzz holds 1.51 electrons, and the two across it 1.14 each on average. These counts move charge from anions to cations, so they compare only between sites with like neighbours, and to about 0.03 electron. In our tests such counts followed large changes of a gradient, but not always those of about 10%.", "Where the asymmetry is near 1, Vzz's sign and axis say little.", "The remaining notes are on the crystal's structure and ground state.", "At its size, the gap in r²SCAN+rVV10 is typically 20 to 40% too narrow, by our tests, and can be under half the real one."]}, "run_times": {"this_property": ["r²SCAN+rVV10 single point with electric field gradients (18 atoms, 80 k-points): 20 s on 16 vCPUs (AMD EPYC).", "r²SCAN+rVV10 single point (18 atoms, 80 k-points): 25 s on 16 vCPUs (AMD EPYC).", "Together these used 12 vCPU-minutes."]}}